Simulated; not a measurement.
{"formula": "Y2ZnS4", "space_group": "Pnma", "property": "relaxed structure and formation energy", "method": {"name": "r²SCAN", "program": "dft", "known_error": "On compounds other than oxides and halides in our tests, it missed measured formation enthalpies by 0.06 eV per atom and volumes by 1.6% on average. Its competing phases and elements may have used any of our builds. Put on one zero, their energies agreed within 0.13 meV per atom in nine of ten, but about one magnetic run in fifty ended in another state."}, "notes": ["A learned potential took the relaxation's first steps, and DFT finished it. No distortion of lower symmetry was looked for, except any that an order of spins or orbitals brings, so the crystal may be unstable against one.", "The hull is built from a list of measured and predicted phases of these elements, in the same method. Most of those were relaxed by a learned potential and then loosely by DFT, which in a few left the potential's cell as it was.", "In our tests the cohesive energies of 22 transition metals missed by 0.4 eV per atom on average, and a compound carries its elements' errors in proportion.", "A label such as Y1 counts that element's sites, in the structure's order.", "The formation energy is relative to hcp Y (ferromagnetic in r²SCAN, unlike the real metal; the moments lower that metal by about 40 meV per Y atom), hcp Zn and orthorhombic S₈.", "The gap in r²SCAN is typically 20 to 30% too narrow, by our tests."], "caution": "Some of these results are doubtful; see the notes after them.", "structure": {"cell": {"a": 13.518, "b": 7.892, "c": 6.306}, "sites": [["Y", "4a", 0, 0, 0], ["Y", "4c", 0.2336, 0.25, 0.4947], ["Zn", "4c", 0.4081, 0.25, 0.912], ["S", "4c", 0.0687, 0.25, 0.7414], ["S", "4c", 0.4096, 0.25, 0.2738], ["S", "8d", 0.1679, 0.5158, 0.2463]], "relaxed_in": "r²SCAN", "before_relaxation": {"source": "a calculated one from the Materials Project", "space_group": "Pnma", "cell": {"a": 13.523, "b": 7.888, "c": 6.304}, "sites": [["Y", "4a", 0, 0, 0], ["Y", "4c", 0.2337, 0.25, 0.4951], ["Zn", "4c", 0.408, 0.25, 0.9115], ["S", "4c", 0.0686, 0.25, 0.7411], ["S", "4c", 0.4096, 0.25, 0.2738], ["S", "8d", 0.1678, 0.5154, 0.2462]]}}, "values": {"formation_energy_eV_per_atom": -1.984, "energy_above_hull_meV_per_atom": 17, "cohesive_energy_eV_per_atom": 5.06, "band_gap_eV": 2.77, "gap_is_direct": true, "least_direct_gap_eV": 2.77, "density_g_per_cm3": 3.67, "volume_Å3_per_atom": 24.02, "magnetic_order": "none", "dimensions_of_bonding": 3, "is_polar": false, "nearest_neighbours_Å": {"Zn–S": 2.28, "Y–S": 2.72}, "neighbours": {"Y1": "6 S (4 at 2.72 and 2 at 2.75 Å) [YS₆ octahedron, angles 84 to 96°]", "Y2": "6 S (1 at 2.72, 3 at 2.76 and 2 at 2.78 Å) [YS₆ octahedron, angles 83 to 99°]", "Zn": "4 S (1 at 2.28, 2 at 2.36 and 1 at 2.38 Å) [ZnS₄ tetrahedron, angles 103 to 117°]", "S1": "1 Zn at 2.38 Å and 3 Y at 2.72 Å", "S2": "1 Zn at 2.28 Å and 3 Y (2 at 2.72 and 1 at 2.76 Å)", "S3": "1 Zn at 2.36 Å and 3 Y (1 at 2.75, 1 at 2.76 and 1 at 2.78 Å)"}, "shortest_distances_of_other_pairs_Å": {"Y–Zn": 3.49, "Y–Y": 3.95}, "lowest_mixture_of_other_formulas": [{"formula": "Y2S3", "space_group": "Ia-3", "share_of_atoms": 0.714, "formation_energy_eV_per_atom": -2.408, "structure_is_by_analogy": true}, {"formula": "ZnS", "space_group": "F-43m", "share_of_atoms": 0.286, "formation_energy_eV_per_atom": -0.982, "structure_is_from": "the Materials Project"}], "energy_above_that_mixture_meV_per_atom": 17}, "notes_on_the_results": {"notes": ["Through its 6 S, Y1 shares edges with 4 Y and 2 Zn, and corners with 4 Y (Y–S–Y 123 to 128°) and 2 Zn. Through its 6 S, Y2 shares edges with 2 Y and 1 Zn, and corners with 8 Y (Y–S–Y 123 to 132°) and 4 Zn. Through its 4 S, Zn shares edges with 3 Y, and corners with 6 Y.", "The Y₂S₃ in the mixture lies 9 meV per atom below a measured form, which is in space group P2_1/m (COD 4030479).", "Learned potentials relaxed some other structures of this formula and put them higher, and DFT didn't calculate them, so one may still be lower. The nearest is in space group Fd-3m, and is estimated to lie about 40 meV per atom higher.", "The relaxed crystal is itself among the listed phases, one from the Materials Project, and the Materials Project or the COD lists a sample in its space group.", "No moments survive from a start with parallel spins.", "The band gap is direct, at Γ."]}, "run_times": {"relaxation_and_ground_state": ["r²SCAN single point (28 atoms, 18 k-points, spin-polarised): 26 s on 4 vCPUs (AMD EPYC).", "r²SCAN single point (28 atoms, 72 k-points): 10 s on 16 vCPUs (AMD EPYC).", "r²SCAN relaxation (28 atoms, 18 k-points, 4 steps): 10 s on 16 vCPUs (AMD EPYC).", "r²SCAN single point with band energies (28 atoms, 18 k-points, bands at 36 k-points): 18 s on 16 vCPUs (AMD EPYC).", "r²SCAN single point with band energies (28 atoms, 18 k-points, bands at 4 k-points): 16 s on 4 vCPUs (AMD EPYC).", "Together these used 13 vCPU-minutes."]}}